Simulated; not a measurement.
{"formula": "Zr4AlGeC2", "space_group": "P-6m2", "property": "optical response and colour of a metal", "method": {"name": "r²SCAN", "program": "dft", "known_error": "In our tests on 21 metals, its reflectance near 633 nm missed the measured one by 4 percentage points in the median, but by 19 to 28 in copper, TiN and AuAl₂, and in an earlier test by 38 in VN."}, "notes": ["The spectrum is that of independent particles, without local fields or spin–orbit coupling. The free electrons' damping isn't calculated, but taken as 0.1 eV. The transitions between bands are smeared by 0.1 eV, and their lifetimes, which would smooth peaks and dips, are left out.", "A reflectance is a flat surface's at normal incidence, and the colour is that of its mirror reflection in daylight. They and ε are means over polarisations. The film is free-standing and has that mean ε, and the sunlight is AM1.5G. The sphere is far smaller than the wavelength, and a value for a range is a mean over photon energy. The dip is the lowest clear local minimum from 390 to 750 nm, and its place is only rough.", "The lowest plasmon is taken as the first energy at which ε₁ rises through zero with an ε₂ under 2, or under 5 if that zero is sharp. The strongest peak of energy loss can lie far higher. Over 8 eV ε₁ often grazes zero, so the plasmon can be many eV wide, and another zero could have counted. Its energy hasn't been tested against measurement."], "structure": {"cell": {"a": 3.331, "c": 14.131}, "sites": [["Zr", "2g", 0, 0, 0.3459], ["Zr", "2h", "1/3", "2/3", 0.1666], ["Al", "1a", 0, 0, 0], ["Ge", "1d", "1/3", "2/3", 0.5], ["C", "2i", "2/3", "1/3", 0.2565]], "relaxed_in": "r²SCAN", "starting_structure": "a calculated one from the Open Quantum Materials Database"}, "values": {"unscreened_plasma_energy_of_free_electrons_eV": 3.91, "least_unscreened_plasma_energy_over_polarisations_eV": 2.93, "polarisation_of_plasmon_and_onset": "across c", "lowest_plasmon_eV": 17.81, "interband_onset_eV": null, "reflectance_percent": {"450 nm": 45, "550 nm": 46, "633 nm": 48, "650 nm": 49}, "permittivity_at_633_nm": {"ε1": 1.9, "ε2": 15}, "dip_in_reflectance": {"wavelength_nm": 490, "reflectance_percent": 43}, "interband_ε2": {"0.5 eV": 31, "0.75 eV": 30, "1 eV": 31, "1.25 eV": 25, "1.5 eV": 23, "2 eV": 15, "3 eV": 13, "5 eV": 9.3}, "colour_CIELAB": {"L*": 73, "a*": 2, "b*": 2, "C*": 3}, "sunlight_absorbed_by_an_opaque_piece_percent": 47, "daylight_through_a_10_nm_film_percent": 30, "width_of_hyperbolic_range_eV": 0.0, "absorption_of_a_small_sphere_in_water_um2_per_um3": {"400 to 700 nm": 15, "700 to 1350 nm": 5.7}, "mean_interband_ε2_from_800_to_2500_nm": 28}, "ground_state": {"method": "r²SCAN", "program": "dft", "energy_above_hull_meV_per_atom": 84, "magnetic_order": "none"}, "notes_on_the_results": {"notes": ["The free electrons' plasma energy is 3.91 eV (4.3 across c and 2.9 along c). The plasmon is given for light polarised across c, where the crystal conducts best. That polarisation's ε₁ first rises through zero at 0.80 eV, but with an ε₂ of 34 that is too damped to count as a plasmon. The lowest zero that is sharp, or has little loss, is the plasmon at 17.81 eV.", "For light polarised across c, the ε₂ of the transitions between bands is already over 1 at 0.3 eV, the lowest energy that is looked at, so no onset is given. A clear window, in which it stays under 1 just above the plasmon, is looked for only where the plasmon lies under 5 eV.", "At 633 nm, by axis, ε is −0.75 + 15i across c and 7.2 + 15i along c. Depending on the polarisation, it reflects 50% across c and 43% along c, a contrast of 7 points.", "The absorption of a small sphere of it in water has no strong, clear peak between 0.5 and 5 eV, but rises to 48 μm² per μm³ by 5 eV. The sphere's plasmon needs ε₁ near −3.5 and a small ε₂.", "From 4.89 eV to 5.99 eV, ε₁ is negative for one polarisation and positive for another, and that is the widest of several such stretches. But to count as hyperbolic it has to be larger in size than ε₂ in both, and no such range is 0.05 eV wide. Within that stretch it comes nearest at 5.79 eV, where ε is −1.3 + 7.4i across c and 1.8 + 11i along c."]}, "run_times": {"this_property": ["r²SCAN single point with independent-particle optics (8 atoms, 507 k-points, 99 bands, k·p interpolation between the k-points): 58 s on 4 vCPUs (AMD EPYC)."]}}